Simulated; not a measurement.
{"formula": "AgCr3O9", "space_group": "C222_1", "property": "magnetic ground state among collinear orders", "method": {"name": "r²SCAN+U (U = 1 eV on Cr)", "program": "dft", "known_error": "On oxides and halides with a U in our tests, it told rightly whether a magnet has a net moment or is an antiferromagnet in 158 of 184, missed measured ordered moments by 0.3 μB on average, and gave an order to 10 of 11 that really have none. Its competing phases and elements may have used any of our builds. Put on one zero, their energies agreed within 0.13 meV per atom in nine of ten, but about one magnetic run in fifty ended in another state."}, "notes": ["The moments are spins alone, and a site's is that within a sphere whose radius is about 0.4 of its atom's shortest bond.", "A label such as Cr1 counts that element's sites, in the structure's order.", "The polarisation is averaged over about 0.1 eV."], "caution": "Some of these results are doubtful; see the notes after them.", "structure": {"cell": {"a": 9.786, "b": 10.637, "c": 7.561}, "sites": [["Ag", "4a", 0.176, 0, 0], ["Cr", "4a", 0.7031, 0, 0], ["Cr", "8c", 0.0254, 0.293, 0.4654], ["O", "4b", 0, 0.346, 0.25], ["O", "8c", 0.006, 0.1462, 0.0199], ["O", "8c", 0.1016, 0.379, 0.9199], ["O", "8c", 0.1746, 0.3354, 0.5319], ["O", "8c", 0.2066, 0.0413, 0.6636]], "relaxed_in": "r²SCAN+U (U = 1 eV on Cr)", "starting_structure": "a calculated one from the Alexandria database"}, "values": {"magnetic_order": "ferromagnetic", "kind_of_order_is_decided_in_this_method": true, "net_moment_μB_per_formula_unit": 1.0, "magnetisation_T": 0.059, "site_moments_μB": {"Ag": -0.11, "Cr1": 0.11, "Cr2": 0.49, "O2": -0.08, "O4": -0.05}, "spin_polarisation_at_fermi_level_percent": 100, "whole_band_gap_of_the_insulating_spin_eV": 1.67, "list_of_orders": [{"order": "parallel spins", "energy_meV_per_magnetic_atom": 0}, {"order": "spins opposed in none of the Cr2–Cr2 pairs at 3.30 Å, all at 4.44 Å and none at 5.00 Å", "energy_meV_per_magnetic_atom": 8.5}, {"order": "spins opposed in half of the Cr2–Cr2 pairs at 3.30 Å, none at 4.44 Å and none at 5.00 Å", "energy_meV_per_magnetic_atom": 16.8}, {"order": "spins opposed in none of the Cr2–Cr2 pairs at 3.30 Å, all at 4.44 Å and all at 5.00 Å", "energy_meV_per_magnetic_atom": 21}, {"order": "spins opposed in all of the Cr2–Cr2 pairs at 3.30 Å, none at 4.44 Å and none at 5.00 Å", "energy_meV_per_magnetic_atom": 32}]}, "ground_state": {"method": "r²SCAN+U", "program": "dft", "energy_above_hull_meV_per_atom": 112}, "notes_on_the_results": {"notes": ["By their coarse meshes of k-points, the list's energies can be several meV off.", "The pairs that O bridges at over 140° are Cr–O–Cr at 3.30 Å (142°).", "This is the lowest state found from 20 collinear starts. The list's distances and energies, per magnetic atom, are from rougher runs with fewer k-points, on the structure relaxed from parallel spins. With the full k-points, and relaxed only where that promised a gain, the best other state lies 8.4 meV per magnetic atom higher. The list leaves out further states, from +45 up. The atoms that count as magnetic here are 2/3 of the Cr.", "The electrons with a U may settle in several states, and this is the lowest that a search found in this cell.", "It is a half-metal, with its gap in the minority spin.", "The crystal comes out as a metal with its U, which suits insulators: a U favours moments, and an order of charges or orbitals that would open a gap can be missed."]}}